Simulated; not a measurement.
{"formula": "SrBi2S4", "space_group": "R-3m", "property": "refractive index and optical absorption", "method": {"name": "r²SCAN+rVV10 by independent particles, moved to HSE06's gap, without excitons, local fields, phonons or spin–orbit coupling", "program": "dft", "known_error": "In our tests on 54 crystals with direct gaps over 1.2 eV, it missed the refractive index measured below the gap by 3% on average, while Abbe numbers were about a quarter too high, and absorption near the edge was often only half the measured."}, "notes": ["Local fields would lower the index and the absorption most for light polarised perpendicular to its layers. In our tests on four layered semiconductors, that index less the one within the layers was 0.2 to 0.6 too high, so a large birefringence may be half the real one, and a small one many times too small or of the wrong sign. If p, d or f levels of Bi form a band edge, spin–orbit coupling mixes them, which can brighten a weak or forbidden transition, though not one that parity forbids, and can shrink the spread between polarisations.", "The onsets share the error of HSE06's gap. In our tests on 56 compounds of Tl, Pb or Bi, HSE06 without spin–orbit coupling missed the measured gap by 0.5 eV on average, and was usually too wide.", "The remaining notes are on the crystal's structure and ground state.", "Without spin–orbit coupling, the gap in r²SCAN+rVV10 of a compound of Pb, Bi or Po can be far wider than the real one, as it is in PbTe and Bi₂Te₃.", "With spin–orbit coupling a gap in r²SCAN+rVV10 is usually too narrow, so it needn't be nearer the real one than the gap without."], "caution": "Some of these results are doubtful; see the notes after them.", "structure": {"cell": {"a": 4.091, "c": 38.426}, "sites": [["Sr", "3a", 0, 0, 0], ["Bi", "6c", 0, 0, 0.4281], ["S", "6c", 0, 0, 0.1307], ["S", "6c", 0, 0, 0.2873]], "relaxed_in": "r²SCAN+rVV10", "starting_structure": "a calculated one, made by putting other elements into a structure from the Materials Project or the Crystallography Open Database and relaxing it with the learned potential PET-OMat"}, "values": {"refractive_index_at_long_wavelengths": 2.94, "electronic_permittivity": 8.67, "refractive_index_at_589_nm": 3.36, "refractive_index_at_589_nm_by_polarisation": {"across c": 3.47, "along c": 3.14}, "birefringence_at_long_wavelengths": 0.229, "birefringence_at_589_nm": 0.33, "abbe_number": null, "onset_of_direct_absorption_at_1_per_μm_eV": 2.16, "onset_above_band_gap_eV": 0.4, "onset_of_direct_absorption_at_10_per_μm_eV": 2.83, "direct_absorption_at_589_nm_per_μm": 0.6, "efficiency_of_an_ideal_solar_cell_0.5_μm_thick_by_direct_absorption_percent": 15.9}, "ground_state": {"method": "r²SCAN+rVV10", "program": "dft", "energy_above_hull_meV_per_atom": 63, "magnetic_order": "none"}, "notes_on_the_results": {"notes": ["Every transition is moved up by 0.36 eV, which makes the least direct gap 1.76 eV, as in HSE06. That is also its band gap.", "The transition across r²SCAN+rVV10's least direct gap, at Γ, is weak: its Kane energy 2|p|²/m is 0.12 eV, as a mean over polarisations (0.00 across c and 0.36 along c). The first transition at that point whose mean Kane energy is 1 eV or more lies 1.16 eV higher.", "Direct absorption that is under 1 per μm, but can still matter in a thick piece, begins at the least direct gap of 1.76 eV.", "Some polarisation reaches 1 per μm at 2.12 eV, and at 2.23 eV all of them do, a spread of 0.11 eV. By axis, it is first reached at 2.23 eV across c and 2.12 eV along c.", "Up to 9 eV, the mean ε₂, smoothed by 0.1 eV, has a peak of 18 at 4.7 eV.", "Light of 589 nm lies above the direct gap, so the index there is the real part of a complex one, which we haven't tested and which can change fast with the wavelength. The mean index rises by 0.4158 from 656 to 486 nm, for an Abbe number of 5.7, which doesn't count, since the crystal absorbs at or near those wavelengths.", "Sunlight (AM1.5G) offers 20.9 mA/cm² above the band gap of 1.76 eV, of which a film 500 nm thick on a mirror, with no reflection at its front, absorbs 12.0. With only the radiative loss of a perfect absorber with that gap, a film's efficiency would be 15.9%.", "Spin–orbit coupling, which is left out, narrows the least direct gap by 0.66 eV, and may move the onsets by as much. The absorption at 589 nm could then be much stronger. A solar cell's efficiency could be far from this one.", "The remaining notes are on the crystal's structure and ground state.", "Another structure of this formula, one built by analogy with a form of PbBi₂S₄, in space group Pnma, lies 62 meV per atom below the crystal."]}, "run_times": {"this_property": ["HSE06 single point with band energies (7 atoms, 100 k-points, bands at 2 k-points): 22 s on 16 vCPUs (Intel Xeon).", "r²SCAN+rVV10 single point with independent-particle optics (7 atoms, 98 k-points, 71 bands, k·p interpolation between the k-points): 24 s on 4 vCPUs (Intel Xeon).", "r²SCAN+rVV10 single point with independent-particle optics (7 atoms, 98 k-points, 1 k-point for the optics, 17 empty bands): 17 s on 4 vCPUs (Intel Xeon).", "Together these used 8.6 vCPU-minutes."]}}